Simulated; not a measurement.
{"title": "Selective deposition: the packing of a layer of aniline on amorphous Ta₂O₅ with 4.7 OH per nm²", "series": [{"series": "Selective deposition: a layer of aniline on each surface", "what_changes": "the surface"}, {"series": "Selective deposition: a layer of each inhibitor on amorphous Ta₂O₅ with 4.7 OH per nm²", "what_changes": "the inhibitor"}], "layer": "a layer of C₆H₆N from aniline, held by N–Ta bonds, in place of some of the face's OH", "equation": "aniline + OH* → C₆H₆N* + H₂O", "notation": "A star marks what is bound to the surface.", "method": {"slab": "The slab was cut from a glass that the learned potential PET-MAD-S 1.6 quenched from the melt, and that r²SCAN+rVV10 relaxed to zero stress. Its lower part is held, and carries three split water molecules. That potential placed the water, and annealed the slab, and r²SCAN+rVV10 then chose among several forms. For this record DFT relaxed all but the 49 held atoms of the slab's 102 (Ta₂₄H₁₂O₆₆), in a periodic cell of 11.13 by 11.42 Å at 92° (1.27 nm²) that is 32.5 Å high.", "dft": "Plane-wave PAW DFT, with a cutoff of 540 eV (around which the plane waves fade out), the Γ point alone, Gaussian smearing of 0.01 eV and a dipole correction. Each gas is one molecule in a box, at the same cutoff. Structures were converged on r²SCAN+rVV10's own forces, nearly always to 0.04 eV/Å, and to 0.1 unless a doubt says otherwise, by our optimiser, in which a learned potential only chooses the next point. Each energy is then a single point with a search for lower electronic states, magnetic ones included. The values in HSE06-D3(BJ), optB88-vdW, rev-vdW-DF2 and ωB97M-V are such single points on r²SCAN+rVV10's structures, and not those methods' own minima or saddles.", "form": "Its form is the product of a first reaction on the clean face: condensation of its N–H with the face's O–H group. Our rule on r²SCAN+rVV10's rates picked it as the likeliest to last, of the forms that were calculated.", "search": "Molecules were added one at a time, from 405 starts in all, which the potential PET-MAD (PET-MAD-S 1.6, learned from r²SCAN without spin), with D3(BJ) added, relaxed and ranked. In that search each took the lowest site that was left, and the earlier ones kept theirs, though DFT may have preferred other sites at each coverage. The best were also annealed from 450 K with a second learned potential. At each listed coverage DFT took a few steps from the best few of each search, and relaxed the lowest. A lower packing may exist."}, "known_errors": ["This method's transition states missed our check against measurements: r²SCAN+rVV10 put 18 of 19, mostly of small molecules on silicon and metals, lower against the gas than experiments do, and was off by 0.38 eV on average (76% of their mean size, or 3.7 decades in a rate at 250 °C), and rev-vdW-DF2 by 0.30 eV (59%). A second check judged r²SCAN+rVV10's mean errors by pass marks that we fixed beforehand. Its measurements are mostly of small molecules, and its desorptions mostly of weakly bound ones, near 200 K. The 55 free-energy barriers to desorption from metals were 22% off, mostly too high, which passes, but is no better than guessing one value for all (rev-vdW-DF2 was 30% off, mostly too low, and misses). Without Au and Ag r²SCAN+rVV10's error is 32%, which would miss. The 31 on bare oxides and graphite were 18% off, which passes (rev-vdW-DF2 was 29% off, and misses). The 20 prefactors of desorption were 1.5 decades off, mostly too high, which only just passes, but is no better than guessing one value for all. The 16 free-energy barriers to a first reaction on metals were 26% off, mostly too low, which misses (rev-vdW-DF2 was 26% off, mostly too low, and misses). The 14 free-energy barriers to a layer's decomposition on metals were 51% off, mostly too high, which misses, and is no better than guessing one value for all (rev-vdW-DF2 was 50% off, and misses). The worst was four times too high, in a perfect layer that left its fragments no free site, and 3 more layers gave no value. The 10 chances that a precursor reacts at a collision were 4.2 decades off, too high in 8, which misses, and is no better than guessing one value for all (rev-vdW-DF2 was 4.0 decades off, too high in 8, and misses). About half of those references are our estimates from the dose that saturates a face, whereas the calculation is for its best site. The 12 chances that H₂ or CH₄ reacts at a collision with a metal were 1.6 decades off, too high in 12, which passes (rev-vdW-DF2 was 1.0 decades off, too high in 10, and passes). The 43 full layers' densities were 27% off, which misses. On metals the outcome was right for 42 of 43 molecules that react on heating, and 18 of 27 that leave whole, which misses. Another 5 of its slowest cases hadn't ended. No rate was checked for a precursor of Mo, Ru or Hf, on a native oxide, or for any precursor on a layer.", "Of 30 random early layers that were searched again, twice as hard and from another seed, 28 (nine on conductors) were compared in r²SCAN+rVV10, as the other two had since been given another form. The full layer's count changed in 10 (36%), by one molecule in seven and by two in three, so its density is rough. At the same coverage the mean energy of adding moved by 0.05 eV on average (4% of its mean size), either way. The first molecule's moved by over 0.1 eV in five, and by 0.69 eV (32%) at most.", "This is one patch of 1.3 nm² of one glass, whose sites differ from each other and from other patches'.", "Every molecule takes one form, that of the first on the clean face, and counts only if it lies about as close to the face as that. Later reactions, such as further bonds to the face or cross-links, are left out, as are the barriers to adding each molecule. The cell holds a whole number of molecules, so the density comes in steps of 0.79 per nm². A real layer has disorder and gaps that so small a cell can't show.", "Energies are electronic ones, extrapolated to no smearing, with no zero-point, thermal or entropy terms and no spin–orbit coupling. They hold for this slab and coverage, and the slab's size wasn't varied for this case.", "These are calculated steps on ideal slabs, and no forecast of whether or where a film grows, even where the methods agree. A rule that we built on such steps called 22 of 50 published cases of selective deposition rightly (44%), where always saying “no selectivity” gets 25.", "The Ta₂O₅ slab isn't in its lowest form. The values here count from the slab as it was prepared, unless they say otherwise."], "coverages": {"about": "An energy of adding is the equation's, for each molecule that was added since the row before, and is negative where that is favourable. Heights are those of each molecule's top atom above the clean face's four highest heavy atoms. The hidden share and the widest opening (a circle's diameter) are of the molecules' van der Waals spheres, seen from straight above. The spacing is the mean distance to the nearest molecule's foot. Charges are Bader's, for each molecule's largest fragment. All but the energies are r²SCAN+rVV10's.", "in_order": [{"molecules": 0, "per_nm2": 0.0, "protons_on_the_face": {"O–H": 6}, "dipole_e_Å": 0.37, "levels_from_the_vacuum_eV": {"highest_filled": -6.64, "lowest_empty": -2.87}}, {"molecules": 1, "per_nm2": 0.8, "energy_of_adding_eV": {"r²SCAN+rVV10": 0.07, "rev-vdW-DF2": 0.13, "optB88-vdW": -0.04, "HSE06-D3(BJ)": -0.17, "ωB97M-V": -0.01}, "bonds_to_the_face": {"N–Ta": {"for_each_molecule": 1.0, "mean_Å": 2.09}}, "heights_Å": [0.9], "spacing_Å": 11.1, "hidden_share": 0.29, "widest_opening_Å": 8.2, "charge_e": -0.56, "protons_on_the_face": {"O–H": 5}, "dipole_e_Å": 0.18, "levels_from_the_vacuum_eV": {"highest_filled": -5.14, "lowest_empty": -3.16}}, {"molecules": 2, "per_nm2": 1.6, "bonds_to_the_face": {"N–Ta": {"for_each_molecule": 1.0, "mean_Å": 2.04}}, "heights_Å": [0.8, 1.9], "spacing_Å": 5.0, "hidden_share": 0.58, "widest_opening_Å": 4.4, "charge_e": -0.51, "protons_on_the_face": {"O–H": 4}, "dipole_e_Å": 0.2, "levels_from_the_vacuum_eV": {"highest_filled": -5.13, "lowest_empty": -3.14}}, {"molecules": 3, "per_nm2": 2.4, "bonds_to_the_face": {"N–Ta": {"for_each_molecule": 1.0, "mean_Å": 2.04}}, "heights_Å": [1.2, 2.0, 4.8], "spacing_Å": 3.7, "hidden_share": 0.71, "widest_opening_Å": 4.0, "charge_e": -0.51, "protons_on_the_face": {"O–H": 3}, "dipole_e_Å": 0.22, "levels_from_the_vacuum_eV": {"highest_filled": -5.06, "lowest_empty": -3.13}}, {"molecules": 4, "per_nm2": 3.1, "bonds_to_the_face": {"N–Ta": {"for_each_molecule": 1.2, "mean_Å": 2.13}}, "heights_Å": [2.4, 3.1, 3.7, 4.2], "spacing_Å": 4.5, "hidden_share": 0.81, "widest_opening_Å": 3.0, "charge_e": -0.52, "protons_on_the_face": {"O–H": 2}, "dipole_e_Å": 0.25, "levels_from_the_vacuum_eV": {"highest_filled": -4.84, "lowest_empty": -3.15}}, {"molecules": 5, "per_nm2": 3.9, "is": "the full layer", "bonds_to_the_face": {"N–Ta": {"for_each_molecule": 1.2, "mean_Å": 2.1}}, "hydrogen_bonds": {"its N–H to the face's O": {"for_each_molecule": 0.2, "mean_Å": 2.3}}, "heights_Å": [2.6, 3.1, 3.7, 4.3, 5.4], "spacing_Å": 3.6, "hidden_share": 0.93, "widest_opening_Å": 1.3, "charge_e": -0.52, "protons_on_the_face": {"O–H": 1}, "dipole_e_Å": 0.25, "levels_from_the_vacuum_eV": {"highest_filled": -4.81, "lowest_empty": -3.19}}]}, "full_layer": {"criterion": "By our own criterion the layer is full once further molecules would each gain over 0.5 eV less than the first, on average. That is the least limit that we use.", "molecules": 5, "per_nm2": 3.9, "beyond": "The search saw no open site left of the sort that this form needs.", "count_by_each_method_among_the_listed_coverages": {"r²SCAN+rVV10": 5, "rev-vdW-DF2": 5, "optB88-vdW": 5, "HSE06-D3(BJ)": 5, "ωB97M-V": 5}}, "values": [{"quantity": "the energy of adding the first molecule", "eV": {"r²SCAN+rVV10": 0.07, "rev-vdW-DF2": 0.13, "optB88-vdW": -0.04, "HSE06-D3(BJ)": -0.17, "ωB97M-V": -0.01}, "agreement": "The slab's 5 methods with dispersion disagree on the sign, and span 0.30 eV, or 429% of r²SCAN+rVV10's value."}, {"quantity": "the mean energy of adding a molecule, up to the full layer", "eV": {"r²SCAN+rVV10": 0.15, "rev-vdW-DF2": 0.15, "optB88-vdW": -0.01, "HSE06-D3(BJ)": -0.04, "ωB97M-V": 0.06}, "agreement": "The slab's 5 methods with dispersion disagree on the sign, and span 0.19 eV, or 127% of r²SCAN+rVV10's value."}], "structure": {"about": "The full layer as r²SCAN+rVV10 relaxed it, in Å, without the hydrogens on carbon. The vacuum lies along +z.", "cell_in_the_plane": [[11.13, 0.0], [-0.44, 11.41]], "molecules": ["N 2.75 4.76 15.60; C 2.82 4.78 16.98; C 3.69 3.92 17.67; C 3.75 3.93 19.05; C 2.93 4.78 19.79; C 2.06 5.63 19.12; C 2.00 5.64 17.73; H 3.34 4.01 15.23", "N 4.21 8.59 17.14; C 3.20 8.82 18.06; C 1.88 9.10 17.65; C 0.88 9.32 18.58; C 1.15 9.26 19.95; C 2.44 8.97 20.37; C 3.45 8.76 19.44; H 5.06 8.27 17.59", "N 9.00 4.31 17.61; C 8.44 5.42 18.26; C 7.06 5.44 18.47; C 6.44 6.58 18.98; C 7.20 7.70 19.30; C 8.58 7.67 19.12; C 9.21 6.55 18.60; H 9.98 4.12 17.81", "N 5.95 0.12 17.93; C 5.98 0.81 19.15; C 4.98 0.57 20.11; C 4.99 1.25 21.32; C 5.98 2.18 21.60; C 6.96 2.43 20.65; C 6.97 1.76 19.44; H 5.25 -0.62 17.96", "N 8.70 -0.51 16.37; C 9.71 0.24 17.04; C 10.63 1.02 16.34; C 11.56 1.80 17.02; C 11.60 1.80 18.41; C 10.69 1.02 19.11; C 9.75 0.25 18.44; H 8.46 -1.30 16.97"], "atoms_of_the_face_that_they_are_bonded_to": "Ta 8.02 10.09 14.31; Ta 8.15 3.77 15.92; Ta 1.84 5.86 14.11; Ta 6.58 0.40 16.06; Ta 4.25 8.62 15.10"}, "notes_on_the_results": {"doubts": ["At 200 °C, with the inhibitor at 100 Pa and what it gives off at 0.1 Pa, this layer's free energy is about 0.3 eV a cell above that of a layer of 3 molecules, by r²SCAN+rVV10 and a lone molecule's thermal terms. So it would fill only with more of the inhibitor, or less of that gas."]}, "run_times": ["search for a layer's packing with the learned potential PET-MAD and D3(BJ), 6 runs (115 to 180 atoms): 5 to 707 s each on 32 vCPUs (AMD EPYC).", "r²SCAN+rVV10 relaxation, with the learned potential PET-MAD choosing the steps, 3 runs (102 to 146 atoms): 29 to 156 s each on 16 vCPUs (AMD EPYC).", "r²SCAN+rVV10 single point, with a search for lower electronic states, 8 runs (102 to 157 atoms): 119 to 416 s each on 16 vCPUs (AMD EPYC).", "anneals by molecular dynamics, and relaxations with a learned potential, and not DFT, 5 runs (113 to 157 atoms): 131 to 219 s each on one shared H100.", "r²SCAN+rVV10 start of a relaxation, with the learned potential PET-MAD choosing the steps, 25 runs (113 to 157 atoms): 100 to 343 s each on 16 vCPUs (AMD EPYC).", "r²SCAN+rVV10 relaxation of a molecule in the DFT code, with the learned potential PET-MAD choosing the steps, 2 runs (3 to 14 atoms): 20 to 25 s each on 8 vCPUs (AMD EPYC).", "r²SCAN+rVV10 single point of a molecule in the DFT code, with a search for lower electronic states, 2 runs (3 to 14 atoms): 23 to 36 s each on 8 vCPUs (AMD EPYC).", "search for a layer's weakest molecule with the learned potential PET-MAD and D3(BJ) (167 atoms): 70 s on 16 vCPUs (Intel Xeon).", "rev-vdW-DF2 single point, with a search for lower electronic states, 6 runs (102 to 157 atoms): 61 to 116 s each on 16 vCPUs (AMD EPYC).", "optB88-vdW single point, with a search for lower electronic states, 6 runs (102 to 157 atoms): 78 to 133 s each on 16 vCPUs (AMD EPYC).", "HSE06-D3(BJ) single point, with a search for lower electronic states, 6 runs (102 to 157 atoms): 16 to 27 s each on one H200.", "ωB97M-V single point, with a search for lower electronic states, 2 runs (102 to 146 atoms): 50 to 58 s each on one H100.", "ωB97M-V single point, with a search for lower electronic states, 4 runs (113 to 157 atoms): 43 to 51 s each on one H200.", "rev-vdW-DF2 single point of a molecule in the DFT code, with a search for lower electronic states, 2 runs (3 to 14 atoms): 16 to 19 s each on 8 vCPUs (AMD EPYC, Intel Xeon).", "optB88-vdW single point of a molecule in the DFT code, with a search for lower electronic states, 2 runs (3 to 14 atoms): 19 to 20 s each on 8 vCPUs (AMD EPYC, Intel Xeon).", "HSE06-D3(BJ) single point of a molecule in the DFT code, with a search for lower electronic states, 2 runs (3 to 14 atoms): 19 to 27 s each on 8 vCPUs (AMD EPYC, Intel Xeon).", "ωB97M-V single point of a molecule in the DFT code, with a search for lower electronic states, 2 runs (3 to 14 atoms): 63 to 65 s each on 8 vCPUs (AMD EPYC, Intel Xeon)."]}